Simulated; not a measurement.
{"formula": "KLi2LaCl6", "space_group": "R3", "property": "relaxed structure and formation energy", "method": {"name": "r²SCAN+rVV10", "program": "dft"}, "notes": ["A learned potential took the relaxation's first steps, and DFT finished it. No distortion of lower symmetry was looked for, except any that an order of spins or orbitals brings, so the crystal may be unstable against one.", "The hull is built from a list of measured and predicted phases of these elements, in the same method. Most of those were relaxed by a learned potential and then loosely by DFT, which in a few left the potential's cell as it was.", "A label such as Li1 counts that element's sites, in the structure's order.", "The formation energy is relative to bcc K, bcc Li, double hcp La and Cl₂ molecules.", "Our list of phases has no other structure of this formula, so none was compared.", "The gap of a halide in r²SCAN+rVV10 is typically 25 to 35% too narrow, by our tests."], "structure": {"cell": {"a": 6.893, "c": 17.548}, "sites": [["K", "3a", 0, 0, 0], ["Li", "3a", 0, 0, 0.227], ["Li", "3a", 0, 0, 0.7313], ["La", "3a", 0, 0, 0.5228], ["Cl", "9b", -0.0006, 0.3863, 0.4727], ["Cl", "9b", 0.0988, 0.7572, 0.3029]], "relaxed_in": "r²SCAN+rVV10", "before_relaxation": {"source": "a calculated one from the Alexandria database", "space_group": "R3", "cell": {"a": 7.007, "c": 18.651}, "sites": [["K", "3a", 0, 0, 0], ["Li", "3a", 0, 0, 0.2184], ["Li", "3a", 0, 0, 0.7244], ["La", "3a", 0, 0, 0.5172], ["Cl", "9b", 0.002, 0.3699, 0.4586], ["Cl", "9b", 0.0922, 0.7501, 0.2873]]}}, "values": {"formation_energy_eV_per_atom": -2.402, "energy_above_hull_meV_per_atom": 73, "cohesive_energy_eV_per_atom": 4.03, "band_gap_eV": 4.73, "gap_is_direct": true, "least_direct_gap_eV": 4.73, "density_g_per_cm3": 2.79, "volume_Å3_per_atom": 24.07, "magnetic_order": "none", "dimensions_of_bonding": 3, "is_polar": true, "nearest_neighbours_Å": {"Li–Cl": 2.49, "La–Cl": 2.81, "K–Cl": 3.0}, "neighbours": {"K": "6 Cl (3 at 3.00 and 3 at 3.25 Å)", "Li1": "6 Cl (3 at 2.49 and 3 at 2.63 Å) [LiCl₆ octahedron, angles 84 to 94°]", "Li2": "6 Cl (3 at 2.51 and 3 at 2.61 Å) [LiCl₆ octahedron, angles 83 to 95°]", "La": "6 Cl (3 at 2.81 and 3 at 2.82 Å)", "Cl1": "2 Li at 2.51 and 2.63 Å, 1 La at 2.81 Å and 1 K at 3.25 Å", "Cl2": "2 Li at 2.49 and 2.61 Å, 1 La at 2.82 Å and 1 K at 3.00 Å"}, "shortest_distances_of_other_pairs_Å": {"Li–La": 3.66, "K–Li": 3.98}, "lowest_mixture_of_other_formulas": [{"formula": "KLaCl4", "space_group": "Pnma", "share_of_atoms": 0.6, "formation_energy_eV_per_atom": -2.708, "structure_is_from": "Alexandria"}, {"formula": "LiCl", "space_group": "Fm-3m", "share_of_atoms": 0.4, "formation_energy_eV_per_atom": -2.126, "structure_is_from": "the Materials Project"}], "energy_above_that_mixture_meV_per_atom": 73}, "notes_on_the_results": {"notes": ["Through its 6 Cl, Li1 shares edges with 3 La, and corners with 6 Li (Li–Cl–Li 144 to 156°). Through its 6 Cl, Li2 shares a face with 1 La, and corners with 6 Li (Li–Cl–Li 144 to 156°) and 3 La. Through its 6 Cl, La shares a face with 1 Li, edges with 3 Li, and corners with 3 Li. That count leaves out K.", "No moments survive from a start with parallel spins.", "The band gap is direct, at Γ. The conduction bands are as low at the zone-boundary point k = (0, 0, 1.5), to within 0.01 eV. Here k is in the reciprocal axes of the conventional cell."], "on_the_method": {"known_error": "On compounds with a large volume per atom in our tests, it missed measured formation enthalpies by 0.06 eV per atom and volumes by 1.7% on average. Its competing phases and elements may have used any of our builds. Put on one zero, their energies agreed within 0.13 meV per atom in nine of ten, but about one magnetic run in fifty ended in another state."}}, "run_times": {"relaxation_and_ground_state": ["The learned potential PET-MAD, first guess at the structure, which DFT may not use (10 atoms): 18 s on 4 vCPUs (Intel Xeon).", "r²SCAN+rVV10 single point, 2 runs (10 atoms): 17 s (50 k-points, spin-polarised) and 17 s (196 k-points) on 4 vCPUs (Intel Xeon).", "r²SCAN+rVV10 relaxation (10 atoms, 50 k-points, 6 steps): 9 s on 16 vCPUs (Intel Xeon).", "r²SCAN+rVV10 single point with band energies, 2 runs (10 atoms, 50 k-points): 10 s (bands at 6 k-points) and 19 s (bands at 40 k-points) on 4 vCPUs (Intel Xeon).", "Together these used 7.8 vCPU-minutes."]}}